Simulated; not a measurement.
{"property": "formation energy and charge levels of a defect in a 2D semiconductor or insulator", "host": "monolayer PdSe₂ (pentagonal)", "formula": "PdSe2", "defect": "Bi on a site of Se", "symbol": "Bi_Se", "series": ["Atoms on a site of Se, in monolayer PdSe₂, with what is put in changing", "Monolayers with Bi on the site of an anion, with the host changing"], "method": "Plane-wave PAW DFT in our DFT code, on a free-standing monolayer that repeats only in its plane, with no symmetry and no vibrations. r²SCAN+rVV10 made 76 rough relaxations in a cell of 48 sites at one k-point, from different sites, remade bonds, random moves and net spins, and from the lowest neutral shapes among 120 relaxations in a learned potential. The search had no starts from the learned potential PET-MAD. In 3,051 other cases its starts gave a neutral form over 0.1 eV (4% of a typical gap) below the other first starts' in 1.0%, and such a form of another defect in 2.4%. That test covered only neutral states. r²SCAN+rVV10 relaxed the lowest few at each charge in the main cell of 72 sites at Γ, and HSE06, which has no dispersion here, relaxed the lowest few of those, and each charge's shape at the next. r²SCAN+rVV10 also tried HSE06's lowest. rev-vdW-DF2 relaxed only r²SCAN+rVV10's lowest, or failing that HSE06's. Each of these three functionals has its own lattice, which is held. Forces were brought under 0.025 eV/Å. The charges from −2 to +2 were tried. The screened hybrid is a single point on HSE06's structure. It is r²SCAN with a share of exact exchange that follows the sheet's calculated screening, from 7% at short range to 100% at long range. Spin–orbit coupling is only in the values that name it, which are single points with any moment along the normal. Each listed charge's lowest state in the main cell was tested by our DFT code's search for lower electronic states. A charged cell is corrected to a lone defect by our own form of the dielectric-slab correction (after Komsa and others, Phys. Rev. X 4, 031044), with r²SCAN+rVV10's static polarisabilities and the far atoms' potentials.", "lab_check_and_known_error": "This kind missed its lab check for levels, sites and ionisation energies, and passed it for the type of doping. The levels were measured by tunnelling in Mo and W dichalcogenides on substrates, while these sheets are free, and are themselves uncertain by 0.1 to 0.35 eV. With spin–orbit shifts added, HSE06's one-electron levels missed 21 measured depths by 0.30 eV on average (14% of the gap, against a mark of 10%), mostly by being shallower, and ordered 87% of clearly different pairs rightly. Its charge transition levels missed 12 by 0.29 eV (15%), the screened hybrid's by 0.27 (14%), and both ordered only 55% rightly. HSE06 had the measured type of doping in 24 of 26 cases, and the site, shape or spin in 10 of 14, some of them measured on thicker crystals, and two hosts' ionisation energies missed by 3% on average. Before doubtful measurements were set aside those were 25 of 29, 10 of 15 and, for three hosts, 6%. No formation energy was checked against a measurement. In r²SCAN+rVV10, and mostly in Mo and W dichalcogenides, a cell about twice as large moved formation energies and levels by 0.02 eV on average (under 1% of the mean energy or gap), though a shallow carrier's can move by 0.2. In that functional VASP repeated 49 formation energies to 0.02 eV on average (0.7% of their mean size), and 99 levels to under 0.01 eV (0.3% of the gap). In 59 cases from across this kind, a search with three times the starts found an HSE06 state that was over 0.1 eV lower (4% of a typical gap) at 10 of 195 charges, by up to 0.85 eV, though at none in a Mo or W dichalcogenide.", "definitions": "A defect counts as named while its guests stay near their sites and no other atom leaves its own by most of a bond. Other defects of the same atoms, such as swaps, weren't searched in full. Charge transition levels are thermodynamic, between the lowest shapes and spins found at each charge, and include the weakly screened energy of charging a sheet in vacuum. Of the band gaps, only the screened hybrid's and G₀W₀'s have that energy too, so a level just beyond another method's edge (a negative depth) can be inside a free sheet's gap. The screened hybrid's depths can be a few tenths of an eV too large, as its gap is mostly wider than G₀W₀'s and lacks spin–orbit coupling. A substrate or a dielectric would narrow the gap, and make donors and acceptors shallower. A carrier spreads over the cell if its mean weight on the outer half of the atoms is over 60% of that on all. A charge that is only such a carrier isn't counted, and a method that doesn't hold a charge has no value for its levels. A defect that is positive at mid-gap acts as a donor, and one that is negative as an acceptor, while a neutral one may still be a deep trap. There two charges are given where a level lies within 0.1 eV, and a neutral defect's spread carrier counts as given up. The screening length is 2π times the in-plane polarisability. One-electron levels are Kohn–Sham eigenvalues above that method's valence band, aligned by the far atoms with no charge correction. They're among the ten bands on either side of the last filled one, less those that spread over the cell. Without spin or spin–orbit coupling each holds two electrons. HSE06's solid reservoirs have r²SCAN+rVV10's cells, which are scaled to its own minimum unless they hold layers, chains or molecules. In a limit that is rich in one of the host's elements, the monolayer sets the other's, and no further compound is considered. A method in which the monolayer is unstable against its elements has no such limits. Heights count from the bent sheet, and nearest atoms are in Å from the defect's middle, with z along the normal. Moments are Hirshfeld's. A small v is a vacancy.", "notes": ["HSE06 suits metals poorly, so its formation energies that rest on metallic Pd are less sure, though the levels don't rest on that. In HSE06, r²SCAN+rVV10 and rev-vdW-DF2 that metal has a cohesion of about 3.0, 4.4 and 4.0 eV an atom.", "At the charge +2, r²SCAN+rVV10 didn't hold a further hole at the defect.", "In r²SCAN+rVV10 the level to the charge -2 lies well inside the conduction band, and isn't listed."], "host_values": {"lattice_constants_Å": {"HSE06": [5.681, 5.846], "r²SCAN+rVV10": [5.642, 5.846], "rev-vdW-DF2": [5.678, 5.882]}, "bonds_in_HSE06_Å": {"Se–Se": [2.37], "Pd–Se": [2.43, 2.44]}, "band_gap_eV": {"HSE06": 2.21, "screened hybrid": 2.8, "r²SCAN+rVV10": 1.61, "rev-vdW-DF2": 1.39, "r²SCAN+rVV10 with spin–orbit coupling": 1.6, "G₀W₀ from r²SCAN, on HSE06's structure": 2.54}, "valence_band_from_the_vacuum_eV": {"HSE06": -5.97, "screened hybrid": -6.3, "r²SCAN+rVV10": -5.61, "rev-vdW-DF2": -5.6, "r²SCAN+rVV10 with spin–orbit coupling": -5.61}, "static_screening_length_in_r²SCAN+rVV10_Å": 28.5, "formation_energy_eV_per_formula_unit": {"HSE06": -1.3, "r²SCAN+rVV10": -0.51, "rev-vdW-DF2": -0.38}}, "formation_energy_when_neutral_eV": {"from solid Bi (R-3m) and solid Se (P3_121)": {"HSE06": 1.21, "r²SCAN+rVV10": 1.09, "rev-vdW-DF2": 0.98}, "on the two limits": "They are lower bounds, since a guest's own compounds with the host's elements may form first, which can raise them by several eV.", "Se-rich, with Bi from solid Bi (R-3m)": {"HSE06": 1.21, "r²SCAN+rVV10": 1.09, "rev-vdW-DF2": 0.98}, "Pd-rich, with Bi from solid Bi (R-3m)": {"HSE06": 0.55, "r²SCAN+rVV10": 0.84, "rev-vdW-DF2": 0.79}}, "charge_with_the_Fermi_level_at_mid_gap": {"HSE06": "0 or -1", "screened hybrid": "0 or -1", "r²SCAN+rVV10": "0 or -1", "rev-vdW-DF2": "0 or -1"}, "charges_stable_within_the_gap": {"HSE06": [0, -1], "screened hybrid": [1, 0, -1]}, "charge_transition_levels": [{"transition": "(+1/0)", "from_the_vacuum_eV": {"HSE06": -6.07, "screened hybrid": -6.08, "r²SCAN+rVV10": -5.9, "rev-vdW-DF2": -5.88, "r²SCAN+rVV10 with spin–orbit coupling": -5.88}, "above_the_valence_band_eV": {"HSE06": -0.09, "screened hybrid": 0.22, "r²SCAN+rVV10": -0.29, "rev-vdW-DF2": -0.28, "r²SCAN+rVV10 with spin–orbit coupling": -0.27}, "below_the_conduction_band_eV": {"HSE06": 2.3, "screened hybrid": 2.59, "r²SCAN+rVV10": 1.9, "rev-vdW-DF2": 1.67, "r²SCAN+rVV10 with spin–orbit coupling": 1.87}}, {"transition": "(0/-1)", "from_the_vacuum_eV": {"HSE06": -4.87, "screened hybrid": -4.9, "r²SCAN+rVV10": -4.81, "rev-vdW-DF2": -4.89, "r²SCAN+rVV10 with spin–orbit coupling": -4.78}, "above_the_valence_band_eV": {"HSE06": 1.1, "screened hybrid": 1.4, "r²SCAN+rVV10": 0.8, "rev-vdW-DF2": 0.7, "r²SCAN+rVV10 with spin–orbit coupling": 0.83}, "below_the_conduction_band_eV": {"HSE06": 1.11, "screened hybrid": 1.4, "r²SCAN+rVV10": 0.81, "rev-vdW-DF2": 0.69, "r²SCAN+rVV10 with spin–orbit coupling": 0.78}}], "agreement_of_the_methods": "HSE06, r²SCAN+rVV10 and rev-vdW-DF2 agree on the sign of the formation energy from the elements, and span 0.23 eV, or 19% of the largest. HSE06, screened hybrid, r²SCAN+rVV10 and rev-vdW-DF2 agree on its charge at mid-gap, though a level lies close to there. From the vacuum, the 4 functionals' (+1/0) levels span 0.20 eV, or 9% of HSE06's gap. From the vacuum, the 4 functionals' (0/-1) levels span 0.09 eV, or 4% of HSE06's gap.", "states": [{"charge": 1, "method": "HSE06", "net_spin_μB": 0, "structure": "One Bi lies on a site of Se, with 1 Se at 2.57 Å and 2 Pd at 2.57 Å. The sheet bends by 0.3 Å across the cell.", "Bader_charges_e": ["Bi +0.83"], "one_electron_levels_in_the_gap_eV": {"HSE06": ["0.60: empty, 39% on Se, 31% on Bi, 30% on Pd", "2.08: empty, 54% on Se, 40% on Pd, 6% on Bi", "2.15: empty, 54% on Se, 43% on Pd"], "r²SCAN+rVV10 with spin–orbit coupling": ["0.22 (×2): empty", "1.55 (×2): empty"]}, "charge_correction_eV": 0.69, "nearest_atoms": ["Bi 0.00 0.00 0.86", "Se -1.29 1.48 -0.80", "Pd 2.38 0.86 0.44", "Pd -0.74 -2.39 0.30", "Se 2.75 -1.45 -0.32", "Se 1.52 -2.97 1.07", "Se 1.63 3.13 0.86", "Se -2.86 -1.58 -0.62", "Pd -3.48 0.70 0.00"], "next_states_found": [{"higher_by_eV": {"HSE06": 0.17}, "net_spin_μB": 0, "structure": "One Bi lies 0.54 Å outwards and 0.74 Å sideways from a site of Se, with 3 Pd at 2.62, 3.02 and 3.22 Å and 2 Se at 2.64 and 3.12 Å."}]}, {"charge": 0, "method": "HSE06", "net_spin_μB": 1, "structure": "One Bi lies 0.25 Å outwards from a site of Se, with 2 Pd at 2.62 Å and 1 Se at 2.63 Å. The sheet bends by 0.2 Å across the cell.", "largest_moments_μB": ["Bi 0.40", "Pd 0.09", "Pd 0.09", "Se 0.06", "Se 0.06"], "Bader_charges_e": ["Bi +0.68"], "one_electron_levels_in_the_gap_eV": {"HSE06": ["0.15: up, filled, 51% on Se, 28% on Pd, 21% on Bi", "0.86: down, empty, 38% on Se, 32% on Pd, 29% on Bi"], "r²SCAN+rVV10 with spin–orbit coupling": ["0.16: filled", "0.42: empty"]}, "nearest_atoms": ["Bi 0.00 0.00 1.07", "Se -1.22 1.41 -0.78", "Pd 2.38 0.77 0.24", "Pd -0.64 -2.38 0.19", "Se 1.60 -2.98 0.96", "Se 2.83 -1.51 -0.46", "Se 1.65 3.01 0.80", "Se -2.77 -1.56 -0.68", "Pd -3.43 0.68 -0.01"]}, {"charge": -1, "method": "HSE06", "net_spin_μB": 0, "structure": "One Bi lies 0.40 Å outwards and 0.05 Å sideways from a site of Se, with 2 Pd at 2.66 and 2.68 Å and 1 Se at 2.68 Å.", "Bader_charges_e": ["Bi +0.57"], "one_electron_levels_in_the_gap_eV": {"HSE06": ["0.07: filled, 69% on Se, 29% on Pd", "0.28: filled, 58% on Se, 30% on Pd, 12% on Bi", "0.52: filled, 43% on Se, 31% on Pd, 26% on Bi"], "r²SCAN+rVV10 with spin–orbit coupling": ["0.06 (×2): filled", "0.16 (×2): filled", "0.45 (×2): filled"]}, "charge_correction_eV": 0.65, "nearest_atoms": ["Bi 0.00 0.00 1.16", "Se -1.22 1.39 -0.79", "Pd -0.58 -2.36 0.09", "Pd 2.34 0.71 0.06", "Se 1.61 2.91 0.71", "Se 1.63 -2.98 0.88", "Se 2.84 -1.56 -0.58", "Se -2.71 -1.53 -0.72", "Pd -3.43 0.68 -0.02"]}], "run_times": ["r²SCAN+rVV10 single point in our DFT code (48 atoms): 26 s on 4 vCPUs (AMD EPYC).", "r²SCAN+rVV10 rough relaxations of the search, up to eight in turn, in our DFT code, 16 runs (48 atoms): 99 to 3,576 s each on 4 vCPUs (AMD EPYC 9755, AMD EPYC 9845).", "relaxations with a learned potential, and not DFT (48 atoms): 5 s on one shared H100.", "r²SCAN+rVV10 single point in our DFT code, 5 runs (72 atoms): 30 to 147 s each on 16 vCPUs (AMD EPYC, AMD EPYC 9755, Intel Xeon 6975P-C).", "r²SCAN+rVV10 relaxation in our DFT code, 8 runs (72 atoms): 97 to 368 s each on 16 vCPUs (AMD EPYC 9755, Intel Xeon 6975P-C).", "HSE06 single point in our DFT code (72 atoms): 16 s on one H200.", "HSE06 relaxation in our DFT code, 5 runs (72 atoms): 13 to 19 s each on one H100.", "HSE06 search for a lower electronic state in our DFT code, 3 runs (72 atoms): 27 to 47 s each on one H100.", "r²SCAN+rVV10 search for a lower electronic state in our DFT code, 4 runs (72 atoms): 347 to 611 s each on 16 vCPUs (AMD EPYC 9755).", "screened hybrid single point in our DFT code (72 atoms): 26 s on one H200.", "screened hybrid single point with a search for a lower electronic state in our DFT code, 3 runs (72 atoms): 37 to 75 s each on one H100.", "rev-vdW-DF2 single point in our DFT code (72 atoms): 23 s on 16 vCPUs (AMD EPYC).", "rev-vdW-DF2 relaxation with a search for a lower electronic state in our DFT code, 3 runs (72 atoms): 81 to 233 s each on 16 vCPUs (AMD EPYC 9755).", "r²SCAN+rVV10 spin–orbit single point in our DFT code (72 atoms): 11 s on one H200.", "r²SCAN+rVV10 spin–orbit single point with a search for a lower electronic state in our DFT code, 3 runs (72 atoms): 18 to 33 s each on one H100."]}